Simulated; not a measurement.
{"formula": "Ba2Ca2BiPO", "space_group": "I4mm", "property": "Pockels effect", "method": {"name": "r²SCAN perturbation theory for χ⁽²⁾, the Raman tensors and the Born charges, and r²SCAN+rVV10 finite displacements for the vibrations at Γ, in a clamped cell at 0 K and at low optical frequency", "program": "The DFT code, with our own scripts for combining those by Veithen, Gonze and Ghosez's formula", "known_error": "The error of these figures isn't known, since our tests against measurement counted no such run."}, "notes": ["If spin–orbit coupling, which this response leaves out, makes the real gap narrower than r²SCAN's is without it, the electrons' response is probably larger, and if it closes or inverts the gap these values don't hold.", "Where a cation has a lone pair, as Pb, Bi and Sn can, r²SCAN can greatly overstate the polar distortion, as it did in PbTiO₃ and Sn₂P₂S₆.", "The remaining notes are on the crystal's structure and ground state.", "The ground state's two gaps alone don't show whether spin–orbit coupling has inverted the bands.", "Without spin–orbit coupling, the gap in r²SCAN+rVV10 of a compound of Pb, Bi or Po can be far wider than the real one, as it is in PbTe and Bi₂Te₃.", "With spin–orbit coupling a gap in r²SCAN+rVV10 is usually too narrow, unless the bands are inverted, so it needn't be nearer the real one than the gap without."], "caution": "Some of these results are doubtful; see the notes after them.", "values": {"largest_r_pm_per_V": null, "largest_n3r_pm_per_V": null, "largest_n3r_over_the_permittivity_along_the_field_pm_per_V": null}, "structure": {"cell": {"a": 4.769, "c": 17.398}, "sites": [["Ba", "2a", 0, 0, 0], ["Ba", "2a", 0, 0, 0.3401], ["Ca", "4b", 0, 0.5, 0.1563], ["Bi", "2a", 0, 0, 0.7905], ["P", "2a", 0, 0, 0.5407], ["O", "2a", 0, 0, 0.1526]], "relaxed_in": "r²SCAN+rVV10", "starting_structure": "a calculated one from the Open Quantum Materials Database"}, "ground_state": {"method": "r²SCAN+rVV10", "program": "dft", "energy_above_hull_meV_per_atom": 21, "magnetic_order": "none"}, "notes_on_the_results": {"notes": ["This run failed a check, so its figures are only in these notes, as calculated, and aren't given as values. In r²SCAN+rVV10 the least direct gap is only 0.60 eV, under our limit of 0.7 eV, below which a response of third order depends strongly on the gap, and may not be converged.", "The electrons' response keeps r²SCAN's own gap, which is about 0.7 eV on its k-mesh, though a mesh can miss the band edges. The cell is clamped, as above its acoustic resonances, so the part that a piezoelectric strain adds is left out.", "r in pm/V, with its electrons' and its ions' parts in brackets, and x, y and z along a, b and c: r₁₃ = +6.77 (+1.23, +5.53), r₅₁ = +1.59 (+1.56, +0.03), r₃₃ = −1.16 (−0.93, −0.23), and symmetry gives the rest.", "The largest coefficient for any polarisation of the light and direction of the field is 6.77 pm/V, for light polarised at θ = 90° from z, at any φ, and a field along c. The clamped permittivity along that field is 19.6.", "Of that coefficient, taken as positive, the electrons give +1.23 pm/V and the ions +5.53. The ions' largest parts come from the vibrations at 308 cm⁻¹ (+2.36 pm/V, with its kinetic energy 69% on O and 29% on Ca), 97 cm⁻¹ (+1.47 pm/V, with 48% on Ba and 46% on Bi) and 196 cm⁻¹ (+1.15 pm/V, with 79% on P and 15% on Ca).", "The electrons' refractive index n at low frequency is 2.963 for light polarised across c and 2.635 along it. A field E changes the refractive index n by −n³rE/2.", "The product n³r reaches 176 pm/V, for about the same light and field as r.", "The ratio of n³r to the clamped permittivity along the field reaches 8.97 pm/V, for about the same light and field as r."]}, "run_times": {"this_property": ["r²SCAN DFPT Raman tensors and χ⁽²⁾ with their ground state (7 atoms, 5×5×5 k-mesh, 9×9×9 k-mesh for the density and further k-points of its own for the field's response): 6.4 min on 16 vCPUs (Intel Xeon).", "r²SCAN+rVV10 finite-difference Γ-point phonons with their ground state (7 atoms, 243 k-points): 1.9 min on 16 vCPUs (Intel Xeon).", "r²SCAN DFPT permittivity and Born charges with their ground state (7 atoms, 243 k-points, further k-points of its own for the field's response): 54 s on 16 vCPUs (Intel Xeon).", "Together these used 2.4 vCPU-hours."]}}